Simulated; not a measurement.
{"formula": "YSc2Ru3", "space_group": "P4/mmm", "property": "electric field gradients and quadrupole couplings", "method": {"name": "r²SCAN", "program": "dft", "known_error": "In our tests on 74 crystals, 83 quadrupole couplings of various elements lay typically 10% from the measured ones, and within 25% four times in five, though small ones can be far off."}, "notes": ["The gradients are for atoms at rest. Vzz is the tensor's principal value of largest size. A coupling is the size of eQVzz/h, for the isotope's tabulated quadrupole moment Q (Stone, IAEA, INDC(NDS)-0833, 2021). A site's number counts its element's sites in the structure's order."], "caution": "Some of these results are doubtful; see the notes after them.", "structure": {"cell": {"a": 3.258, "c": 9.786}, "sites": [["Y", "1a", 0, 0, 0], ["Sc", "2g", 0, 0, 0.3389], ["Ru", "1d", 0.5, 0.5, 0.5], ["Ru", "2h", 0.5, 0.5, 0.1804]], "relaxed_in": "r²SCAN", "starting_structure": "a calculated one from the Alexandria database"}, "values": {"sites": {"Y": {"Vzz_1e21_V_per_m2": -3.79, "asymmetry": 0.0}, "Sc": {"Vzz_1e21_V_per_m2": 0.56, "asymmetry": 0.0, "Vzz_axis": "along c", "isotope": "45Sc", "quadrupole_coupling_size_MHz": 2.96, "highest_NQR_line_MHz": 0.634}, "Ru1": {"Vzz_1e21_V_per_m2": -1.49, "asymmetry": 0.0, "isotope": "101Ru", "quadrupole_coupling_size_MHz": 16.5, "highest_NQR_line_MHz": 4.96}, "Ru2": {"Vzz_1e21_V_per_m2": 1.25, "asymmetry": 0.0, "isotope": "101Ru", "quadrupole_coupling_size_MHz": 13.9, "highest_NQR_line_MHz": 4.16}}}, "ground_state": {"method": "r²SCAN", "program": "dft", "energy_above_hull_meV_per_atom": 34, "magnetic_order": "none"}, "notes_on_the_results": {"notes": ["At Sc, a coarser mesh of k-points changes the gradient by 7%.", "At Y, Ru1 and Ru2, a coarser mesh of k-points may change the gradient by up to a quarter, or by 0.04 × 10²¹ V/m² where it is small."]}, "run_times": {"this_property": ["r²SCAN single point with electric field gradients (6 atoms, 3,888 k-points): 12 s on 16 vCPUs (AMD EPYC).", "r²SCAN single point with electric field gradients (6 atoms, 1,800 k-points): 15 s on 4 vCPUs (AMD EPYC).", "Together these used 4.2 vCPU-minutes."]}}